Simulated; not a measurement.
{"formula": "NiS", "space_group": "P6_3/mmc", "property": "magnetic ordering temperature, exchange couplings and magnons", "method": {"name": "r²SCAN linear response, with a classical Monte Carlo", "program": "The DFT code and UppASD 6.0.2", "known_error": "On insulators it came within a fifth of the measured ordering temperature for 10 of 16 in our first test, but within a quarter for only 3 of 11 in a second, where it gave 0.5 to 5 times the measured one."}, "notes": ["The spins are turned slightly, with all the electrons free to relax, and the energy is mapped on E = −Σ J e·e over pairs of unit vectors, so a positive J favours parallel spins.", "The magnons are from linear spin-wave theory without anisotropy.", "The response is on a k-mesh of 600 points, with 52 empty bands and a smearing of 0.05 eV.", "The Curie–Weiss temperature is much rougher than an ordering temperature, and can have the wrong sign where couplings compete.", "A coupling's neighbours are the number of such pairs that an atom of its first site has, on average.", "With the same couplings, quantum spins S would have mean-field and Curie–Weiss temperatures (S + 1)/S times as large as these classical ones.", "For Cr, Mn, Fe and Ni, r²SCAN's couplings are about 1.1 to 1.7 times too strong (judging by Alaei et al., arXiv:2504.15764). Classical spins order too low, which partly hides that in the temperature.", "The remaining notes are on the crystal's structure and ground state.", "r²SCAN's large moments can open a gap in a chalcogenide or pnictide of Fe, Co or Ni that is really a metal, as FeSe is, though a real gap may also be over twice as wide.", "r²SCAN can choose the wrong magnetic order, or give one to a crystal that really has none."], "values": {"neel_temperature_K": 663, "mean_field_temperature_K": 777, "curie_weiss_temperature_K": -509, "model_keeps_the_order": true, "magnon_bandwidth_meV": 321, "fastest_magnon_speed_km_per_s": 110, "slowest_magnon_speed_km_per_s": 82, "mean_spins_with_what_they_induce_μB": {"Ni": 1.44}, "chief_couplings": [{"pair": "Ni–Ni", "distance_Å": 2.7, "neighbours": 2, "spins": "opposed", "J_meV": -17.2}, {"pair": "Ni–Ni", "distance_Å": 3.47, "neighbours": 6, "spins": "parallel", "J_meV": 5.3}, {"pair": "Ni–Ni", "distance_Å": 4.39, "neighbours": 12, "spins": "opposed", "J_meV": -10.7}, {"pair": "Ni–Ni", "distance_Å": 6.41, "neighbours": 12, "spins": "parallel", "J_meV": 0.9}, {"pair": "Ni–Ni", "distance_Å": 8.07, "neighbours": 6, "spins": "parallel", "J_meV": -2.6}, {"pair": "Ni–Ni", "distance_Å": 8.07, "neighbours": 6, "spins": "parallel", "J_meV": 0.7}, {"pair": "Ni–Ni", "distance_Å": 8.78, "neighbours": 12, "spins": "parallel", "J_meV": 0.6}]}, "measured": ["The measured magnetic order is antiferromagnetic, in an A-type pattern (quoted by Panda et al., arXiv:1311.7443, 2013).", "The measured Néel temperature is about 265 K, at a first-order transition (quoted by Panda et al., arXiv:1311.7443, 2013).", "A real order can be non-collinear, or repeat over a longer distance than any of the few arrangements that are calculated.", "Measured: Curie-Weiss temperature -3000 K (β, NiAs type, powder, approximate, fit 300-750 K, magnetic susceptibility).", "Measured: Néel temperature 264 K (first-order, coincides with semiconductor-metal transition, sensitive to stoichiometry).", "Measured: Néel temperature 265 K (B8 (NiAs type))."], "structure": {"cell": {"a": 3.466, "c": 5.395}, "sites": [["Ni", "2a", 0, 0, 0], ["S", "2c", "1/3", "2/3", 0.25]], "relaxed_in": "r²SCAN", "starting_structure": "a measured one from the Crystallography Open Database"}, "ground_state": {"method": "r²SCAN", "program": "dft", "energy_above_hull_meV_per_atom": 0, "magnetic_order": "antiferromagnetic"}, "notes_on_the_results": {"notes": ["In this calculation it is an insulator.", "All of one atom's couplings add up to: Ni +201 meV. In such a sum each counts as positive where it favours this order. The model fades them out between 7 and 14 Å, and each sum is of the faded ones, though the chief couplings are given whole. In the model, parallel spins lie 166 meV per spin above this order, with the structure held.", "In the model this order is stable against every small turn, so no spiral, canting or other order lies lower."]}, "run_times": {"this_property": ["r²SCAN single point (4 atoms, 320 k-points, spin-polarised, light settings): 6 s on 4 vCPUs (AMD EPYC).", "r²SCAN single point with exchange couplings (4 atoms, 600 k-points, spin-polarised): 2.5 min on 4 vCPUs (AMD EPYC).", "UppASD, classical Heisenberg Monte Carlo temperature scan with the model's ground state and spin waves (2 spins and 406 couplings per cell, supercells of some thousands of spins): 34 s on 16 vCPUs (AMD EPYC).", "Together these used 20 vCPU-minutes."]}}